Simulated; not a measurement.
{"formula": "MnInAlS4", "space_group": "I-4", "property": "quasiparticle band gap", "method": {"name": "G₀W₀ from r²SCAN, without phonons or spin–orbit coupling, but for the values that name the coupling", "program": "VASP 6.6.1", "known_error": "In our tests on 16 magnetic insulators of 3d metals, G₀W₀ from r²SCAN missed the measured gap, mostly an optical one, by 0.35 eV on average and by 1.1 at worst, and was usually too narrow."}, "notes": ["Whether the gap is direct is judged in the zone of the magnetic cell, which is twice as large as the crystal's primitive cell and folds its bands.", "Excitations within a partly filled d shell can absorb light far below this gap.", "VASP gives the quasiparticle levels, in the ground state's magnetic order, and our own scripts extrapolate them in k-points and basis and interpolate them between k-points.", "The remaining notes are on the crystal's structure and ground state.", "r²SCAN can choose the wrong magnetic order, or give one to a crystal that really has none."], "caution": "Some of these results are doubtful; see the notes after them.", "structure": {"cell": {"a": 5.441, "c": 10.973}, "sites": [["Mn", "2a", 0, 0, 0], ["In", "2c", 0, 0.5, 0.25], ["Al", "2b", 0, 0, 0.5], ["S", "8g", 0.223, 0.2518, 0.6218]], "relaxed_in": "r²SCAN", "starting_structure": "a calculated one, made by putting other elements into a structure from the Materials Project or the Crystallography Open Database and relaxing it with the learned potential PET-OMat"}, "values": {"band_gap_eV": 3.54, "gap_type": "direct, or nearly so", "least_direct_gap_eV": 3.54, "numerical_error_eV": 0.16, "band_gap_with_spin_orbit_eV": 3.53, "band_gap_in_r²SCAN_eV": 2.51, "quasiparticle_weight_at_valence_top": 0.75, "quasiparticle_weight_at_conduction_bottom": 0.79}, "ground_state": {"method": "r²SCAN", "program": "our DFT code", "energy_above_hull_meV_per_atom": 24, "band_gap_eV": 2.51, "magnetic_order": "antiferromagnetic"}, "notes_on_the_results": {"notes": ["Other k-points, in another valley or along a flat band, lie so near an edge in energy that whether the gap is direct is too close to tell.", "By their charge within the atoms' spheres, the states at the top are 38% S p and 26% Mn d, and those at the bottom 18% S s, 16% S p and 11% In s. At the bottom, most of the charge lies between the spheres. At the k-points that were calculated, the lowest empty level with 35% or more of its charge in d orbitals lies 0.56 eV above the bottom. It has 37% in them, with most on Mn. In r²SCAN that margin is 0.06 eV. The bands are mixed, so counting d levels from another share moves G₀W₀'s margin, to 0.99 eV from 50%. In these runs r²SCAN's own gap is 2.51 eV. The electrons' permittivity ε∞, in the RPA on r²SCAN's orbitals, is 4.9 on the finest mesh. The quasiparticles' weights Z are 0.75 at the top and 0.79 at the bottom.", "Convergence: meshes of 4 and 8 k-points, with the screening and the empty bands cut off at 100 eV, put the two edge states 3.43 eV apart. Extrapolating the mesh changes that by +0.01 eV, and extrapolating the basis by +0.11 eV. These steps are numerical, and only their sum is G₀W₀'s gap. The basis's effect was found on a coarse mesh, in the chemical cell with parallel spins, with cutoffs of up to 350 eV, and carried to these states by a fit on their orbitals. The gap's numerical error is about ±0.16 eV, mostly from the basis.", "With spin–orbit coupling and the spins along c, the gap is 3.53 eV and the lowest empty d level lies 0.56 eV above the bottom. The shifts are those of like states in self-consistent r²SCAN+U, at the edges' k-points and others near them in energy. That run has a U of 4 eV, starts from the collinear filling of the d orbitals, and tries no other."]}, "run_times": {"this_property": ["Our DFT code, r²SCAN single point with band energies (14 atoms, 128 k-points, bands at 1 k-point, spin-polarised): 28 s on 16 vCPUs (Intel Xeon)."]}}